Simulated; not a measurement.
{"formula": "SrCaMgSbAs", "space_group": "Cmc2_1", "property": "point defect", "of": {"defect": "Al on Mg's site"}, "method": {"name": "r²SCAN+rVV10 supercell at one k-point, searched from several starting structures in PBEsol, corrected for its size, and set against HSE06's band edges", "program": "VASP 6.6.1, with our DFT code for the band edges and the permittivity, and pydefect 0.10.1 for the correction"}, "notes": ["Charges from +1 to −1 were calculated, in a supercell of 50 atoms whose images lie 11.7 Å apart. There, at one mean-value k-point, away from Γ, VASP relaxed ten defect structures with PBEsol, and then, with r²SCAN+rVV10, the best at each charge that the defect held. A relaxation stops, often at its first step in the second functional, once it is predicted to gain under 4 meV more in the first or 8 meV in the second, and that gain is counted. One that runs out of steps may have up to 50 meV left. The size correction (after Kumagai and Oba) uses a static permittivity of 13.5 to 15.1 by axis.", "Only the nearest neighbours are listed, so longer bonds may be left out.", "The remaining notes are on the crystal's structure and ground state.", "The gap in r²SCAN+rVV10 is typically 20 to 30% too narrow, by our tests.", "With spin–orbit coupling a gap in r²SCAN+rVV10 is usually too narrow, so it needn't be nearer the real one than the gap without."], "caution": "Some of these results are doubtful; see the notes after them.", "values": {"host_band_gap_eV": 1.56, "stable_charges": [1, 0], "transition_levels": [{"charges": "+1/0", "above_valence_band_eV": 1.54, "below_conduction_band_eV": 0.02, "kind": "shallow donor"}], "formation_energy_with_fermi_level_at_valence_band_top_eV": {"+1": -0.34, "0": 1.2}, "formation_energy_with_fermi_level_in_mid_gap_eV": 0.44, "growth_for_these_energies": {"favours_the_defect": "most", "chemical_potentials_from_elements_at_0_K_eV": {"Al": -0.04, "Mg": -0.34}, "in_equilibrium_with": ["solid SrMg₂As₂ from the Materials Project", "solid SrAl₄ from the Materials Project", "solid Ca₁₄AlSb₁₁ from the Materials Project", "solid Sr₂MgSb₂ from OQMD", "solid SrCaMgAs₂ (structure by analogy)"]}}, "structure": {"cell": {"a": 4.494, "b": 17.094, "c": 7.605}, "sites": [["Sr", "4a", 0, 0.2106, 0], ["Ca", "4a", 0, 0.0344, 0.3557], ["Mg", "4a", 0, 0.4036, 0.1879], ["Sb", "4a", 0, 0.4348, 0.5639], ["As", "4a", 0, 0.1676, 0.5975]], "relaxed_in": "r²SCAN+rVV10", "starting_structure": "a calculated one from the Open Quantum Materials Database"}, "ground_state": {"method": "r²SCAN+rVV10", "program": "our DFT code", "energy_above_hull_meV_per_atom": 0, "magnetic_order": "none"}, "notes_on_the_results": {"notes": ["Aligned by the mean electrostatic potential, HSE06's valence-band top lies 0.20 eV below r²SCAN+rVV10's, and its conduction-band bottom 0.08 eV above r²SCAN+rVV10's, whose gap is 1.29 eV with the supercell's settings. These values leave out spin–orbit coupling, which narrows the ground state's gap by 0.14 eV. Unless it is said below, a deep level stays put while those edges move, so its depth changes by that edge's shift.", "The level (+1/0) is shallow: no deeper state of its electron was found by a search that began in PBEsol, and a hydrogen-like model with a calculated band mass of 0.33 free-electron masses binds it by roughly 0.022 eV.", "At a charge of +1, it has 2 As at 2.52 Å and 2 Sb at 2.80 Å, where Mg had 2 As at 2.65 Å and 2 Sb at 2.91 Å.", "At a charge of −1 the extra electrons spread widely from each of the search's usual starting structures that settled in PBEsol, whose conduction band lies too low. So four distorted starting structures were relaxed again at a k-point where that band lies 0.13 eV higher. The lowest structure that kept those electrons localised gave no such state back at the usual k-point, with its atoms held. A DX centre isn't ruled out.", "With the Fermi level at the valence-band top, the formation energy is 3.45 eV at a charge of −1. By these runs that charge is never stable, and in a larger cell the defect may not keep it.", "With the Fermi level less than 0.34 eV above the valence-band top its energy is below zero, so it would form until it had pushed the Fermi level back."], "on_the_method": {"known_error": "Twenty donors' levels were 0.15 eV from measured ones on average, but the seven deeper than 0.1 eV were 0.4 off and the worst 1.4; formation energies were 0.5 eV off for Schottky and Frenkel pairs, nearly all in halides, and a like calculation of neutral oxygen vacancies was 0.8 eV off."}}, "run_times": {"this_property": ["Our DFT code, r²SCAN single point, 2 runs (10 atoms): 16 s (45 k-points) and 40 s (160 k-points) on 4 vCPUs (Intel Xeon).", "Our DFT code, r²SCAN single point with band energies, 2 runs (10 atoms, 45 k-points): 20 s (bands at 8 k-points) and 54 s (bands at 62 k-points) on 4 vCPUs (Intel Xeon).", "Our DFT code, HSE06 single point with band energies (10 atoms, 48 k-points, bands at 1 k-point): 2.4 min on 16 vCPUs (Intel Xeon).", "Our DFT code, r²SCAN single point with band energies (10 atoms, 80 k-points, bands at 4 k-points): 21 s on 4 vCPUs (Intel Xeon).", "Our DFT code, r²SCAN DFPT Γ-point phonons, permittivity and Born charges with their ground state (10 atoms, 80 k-points, further k-points of its own for the field's response): 56 s on 16 vCPUs (AMD EPYC).", "pydefect, finite-size charge corrections, 11 runs: 2 to 3 s each on 4 vCPUs, summing to 23 s.", "Its runs, timed or not, include those on the perfect crystal, and any on an element, but not those behind its hull of competing phases."]}}